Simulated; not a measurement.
{"formula": "Cs2KInAs2", "space_group": "Ibam", "property": "orbital make-up of the electronic states", "method": {"name": "r²SCAN+rVV10, with Löwdin's projections of the states", "program": "our DFT code", "known_error": "In our tests on 61 crystals, our DFT code and VASP agreed within 0.05 eV on a centre and 1 point on a share nine times in ten, but another choice of orbitals often changes a share by 10 to 60% of itself, and typically moves a centre by 0.1 eV, or by 0.3 for an early metal's d and 0.7 for a metal's p."}, "notes": ["Our DFT code projects the states on free atoms' orbitals, made orthogonal by Löwdin's method, and our own script averages over energy, so counts and shares are approximate.", "A shell's centre is the mean energy of the middle 80% of its filled states, over all its element's atoms, and its marks are the means around their 10% and 90% points. Its count includes its share of the bonds, so a formally empty shell has one too.", "Energies are from the valence-band top, and states are counted down to −17 eV. A shell may have gaps between its marks, so its centre is a mean and needn't be a level. Weight in a distant band can pull a mark far out, and the centre too.", "The shares of the highest filled and the lowest empty state are means over any states that are degenerate with them. Those within 0.3 eV can differ, since a flatter band nearby can outweigh that state.", "The empty d shell of Cs isn't projected on, so the other atoms' shares take in part of that weight.", "These states are calculated without spin–orbit coupling, which would split Cs 5p and In 5p.", "The remaining notes are on the crystal's structure and ground state.", "The gap in r²SCAN+rVV10 is typically 20 to 30% too narrow, by our tests."], "caution": "Some of these results are doubtful; see the notes after them.", "values": {"filled_shells": {"Cs 5p": {"electrons_per_atom": 5.9, "centre_eV": -9.54, "lower_mark_eV": -10.0, "upper_mark_eV": -9.0}, "K 3p": {"electrons_per_atom": 6.0, "centre_eV": -14.49, "lower_mark_eV": -14.7, "upper_mark_eV": -14.3}, "In 5s": {"electrons_per_atom": 1.1, "centre_eV": -5.12, "lower_mark_eV": -10.4, "upper_mark_eV": -4.1}, "In 5p": {"electrons_per_atom": 1.8, "centre_eV": null, "lower_mark_eV": null, "upper_mark_eV": -1.0}, "As 4s": {"electrons_per_atom": 1.7, "centre_eV": -9.38, "lower_mark_eV": -10.5, "upper_mark_eV": -6.5}, "As 4p": {"electrons_per_atom": 4.3, "centre_eV": -1.07, "lower_mark_eV": -3.5, "upper_mark_eV": -0.2}}, "shares_within_0.3_eV_of_the_valence_band_top_percent": {"As 4p": 91, "In 5p": 1, "the rest": 8}, "shares_within_0.3_eV_of_the_conduction_band_bottom_percent": {"As 4s": 22, "As 4p": 14, "In 5s": 4, "the rest": 61}, "shares_of_the_highest_filled_state_percent": {"As 4p": 94, "the rest": 5}, "shares_of_the_lowest_empty_state_percent": {"As 4s": 24, "As 4p": 6, "In 5s": 3, "the rest": 66}}, "structure": {"cell": {"a": 7.565, "b": 16.085, "c": 7.07}, "sites": [["Cs", "8j", 0.2511, 0.3241, 0], ["K", "4a", 0, 0, 0.25], ["In", "4b", 0.5, 0, 0.25], ["As", "8j", 0.193, 0.5928, 0]], "relaxed_in": "r²SCAN+rVV10", "starting_structure": "a calculated one from the Open Quantum Materials Database"}, "ground_state": {"method": "r²SCAN+rVV10", "program": "our DFT code", "energy_above_hull_meV_per_atom": 0, "magnetic_order": "none"}, "notes_on_the_results": {"notes": ["Part of In 5p lies far down, among the s bands, which pull its lower mark down to −10.0 eV, and can pull its centre too, which comes out at −3.86 eV, so neither is given as a value.", "The highest energy at which Cs 5p holds most of the states is −9.01 eV, with no empty range between that and the next filled states. The highest energy at which K 3p holds most of the states is −14.51 eV, with no empty range between that and the next filled states.", "The rest of the states lies in shells that aren't named, such as most elements' outer s, or in no orbital, as between the atoms. At the conduction-band bottom it is so large that the named shells are a poor description. Most metals' empty p shells aren't projected on, so their neighbours' counts and shares take in part of that weight."]}, "run_times": {"this_property": ["Our DFT code, r²SCAN+rVV10 single point with density of states (12 atoms, 4×4×4 k-mesh, 9×9×9 k-mesh for the density of states): 88 s on 16 vCPUs (Intel Xeon)."]}}